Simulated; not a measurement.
{"reaction": "[Hf(OH)₄(H₂O)₂] + C₇H₆O₂ ⇌ [Hf(C₇H₅O₂)(OH)₃(H₂O)₂] + H₂O", "what": "Exchange of hydroxide, oxide or water for C₇H₆O₂, to give Hf(IV) with 1 × benzoate, at a net charge of 0", "ligand": {"name": "benzoate", "as_a_neutral_molecule": "C₇H₆O₂", "SMILES_without_its_movable_protons,_and_with_its_donors_numbered": "[O-:1]C(c1ccccc1)=[O:2]"}, "about": "An equilibrium in water at 25 °C and infinite dilution, of the sort that decides what wet etches, cleans and polishes dissolve and keep in solution. A complex here has one central atom, and is given in its lowest form found, with whatever number of bound waters that has. Ions and ligands are crossed to fill series, so many of these species would really precipitate, polymerise or react further, or form too slowly to be seen, and none of that is considered.", "series": ["Exchange of hydroxide, oxide or water for C₇H₆O₂, to give M(IV) with 1 × benzoate, at a net charge of 0", "Exchange of hydroxide, oxide or water for L, with a charge of 0, to give Hf(IV) with 1 × L, at a net charge of 0", "Exchange of hydroxide, oxide or water for C₇H₆O₂, to give Hf(IV) with n × benzoate, at a net charge of 0", "Exchange of hydroxide, oxide or water for C₇H₆O₂, to give Hf(IV) with 1 × benzoate, at a net charge of q"], "method": {"solvent": "There are two models of the water, both inside a continuum. The fuller one gives each solute 12 explicit outer waters, beyond any that are bound to its centre. The other has no outer waters. The continuum has no hydrogen bonds, and hydrates small or highly charged ions too weakly, so without outer waters a reaction that neutralises charge is often too favourable by many powers of ten.", "structures": "The learned potential OrbMol-v2, with a cheap continuum and corrections from DFT, searched the number of bound waters, the donors, the protons' places, the shape and the conformation. The lowest forms were then relaxed in B3LYP-D4 by PySCF, in C-PCM water with SMD's radii, with def2-SVP on H to F, def2-TZVP on heavier atoms (less the main groups' f functions), and diffuse functions on N, chalcogens and halogens. They were ranked by their free energy in ωB97M-V, the main method, less 8 kJ/mol for each bound water, which is our estimate of its gain from outer waters. The lowest was given outer waters, as were any close second and any likely form with one or two more bound waters, which may last only among outer ones. The lowest of those was then taken, by that method and the potential's vibrations, or by DFT's own where those were in doubt. It's used in every method. The model with no outer waters uses the form from which that cluster was begun, which needn't be its own lowest. Except under its clusters, a species is described below as it is with no outer waters.", "outer_waters": "The learned potential searched about 250 arrangements of the outer waters on that form, and B3LYP-D4 relaxed the whole of the likeliest cluster in which the solute keeps its protons and ligands. Its vibrations are from one-sided differences of DFT's forces, less the potential's estimate of their anharmonic error. A solute X has the chemical potential of X(H₂O)₁₂, less that of (H₂O)₁₂ at a twelfth of the liquid's concentration. One minimum so stands for the liquid's many arrangements. Bound waters may come off as it relaxes, which leaves more than 12 outer ones, and those further ones are subtracted at water's own chemical potential. The solute's conformation isn't searched again among the waters, so it may keep an inner hydrogen bond that they would really open. A free ligand, or an ion with only water's ligands, usually has the mean of two or three independent searches. Any CCSD(T) value with outer waters is ωB97M-V's, plus what CCSD(T) changes in the reaction without them, in which each proton is for this counted as H₃O⁺ less H₂O. There is none if a species has another form among the waters.", "free_energies": "All methods share the terms for nuclear motion: a rigid rotor with B3LYP-D4's unscaled harmonic vibrations, from differences of its forces, with Grimme's free-rotor entropy for modes under about 100 cm⁻¹. Small imaginary wavenumbers, which waters' nearly free turns often give, count as real. The terms include the spin's multiplicity and the symmetry number, which for a complex and its clusters is that of its donors on the nearest ideal polyhedron, halved if it's chiral and its ligand isn't. A linear complex has the whole molecule's, if that is larger. Other forms, conformers and orbital degeneracy aren't counted. Solutes are at 1 mol/L, and water is the pure liquid.", "stand_ins": "So it searched again, with a closed-shell element standing in for the centre, for the outer waters of [Hf(OH)₄(H₂O)₂], and for the outer waters of [Hf(C₇H₅O₂)(OH)₃(H₂O)₂]. DFT relaxed both results with the real element, and the second was taken if it was clearly lower or a new form.", "energies": "Final energies are single points by PySCF, in the def2-TZVPD basis with density fitting, in SMD's continuum of water at 25 °C, with SMD18's radii for Br and I and at least 2 Å for each metal. Elements past Kr have def2's scalar-relativistic core potentials, and there is no other relativity, no spin–orbit coupling and no counterpoise correction. The second continuum is C-PCM, with 1.2 times the van der Waals radii (1.32 Å for H, and at least 2.4 Å for metals) and no surface tensions. The values in a vacuum are on the same structures. There most ions with two or more negative charges don't bind their last electrons, which only the basis holds in.", "water": "With outer waters, a water molecule's chemical potential is the step from (H₂O)₁₂ to (H₂O)₁₃, by the means of about 16 searches of each. Without them, it's that of one molecule in the continuum, at 55.34 mol/L.", "properties": "Charges, spins and Wiberg's bond orders are of ωB97M-V's orbitals in SMD, in intrinsic atomic orbitals that are built on the free atoms' Hartree–Fock orbitals. The frontier levels are that calculation's too, where the lowest empty one is often a diffuse state, and the dipole is about the centre of mass.", "tests": "Of 464 species that were searched again with twice the starts, 13 came out over 14 kJ/mol lower with outer waters, which is 2.5 powers of ten in a constant, and 13 as much higher. The largest fall was 25 kJ/mol. Of 925 searches of outer waters on ions that had several, 1 ended over 25 kJ/mol above their middle one, or the lower of two. Such a stray is left out, but wouldn't be noticed in a complex with a ligand, which nearly always has only one. In 189 reactions with no outer waters, ωB97M-V/def2-QZVPPD was 2.9 kJ/mol from the main method on average (4.2% of their free energies' mean size). In 189 reactions with no outer waters, ωB97M-V by Psi4 was 0.9 kJ/mol from the main method on average (1.3% of their free energies' mean size).", "runs": "The runs below include those on rival forms, whose warnings needn't apply to the forms that are used."}, "results": [{"model": "with 12 outer waters", "equation": "[Hf(OH)₄(H₂O)₂] + C₇H₆O₂ ⇌ [Hf(C₇H₅O₂)(OH)₃(H₂O)₂] + H₂O", "known_error": "We found too few measured constants of this sort to check it. As a rough guide, this is the check of our binding constants. Against 553 binding constants that were measured, or follow from measured constants, ωB97M-V's values with 12 outer waters were 2.5 powers of ten off on average (50% of their mean size), with a mean error of +1.8.", "scatter": "Independent searches of one solute's outer waters scatter by about 6 kJ/mol, which here is a standard deviation of about 1.3 in the value.", "log₁₀ K of exchange": {"ωB97M-V": 7.1, "PBE0-D3(BJ)": 5.4, "r²SCAN-D4": 6.6}, "agreement": "The 3 methods agree in sign, and span 1.7, or 24% of ωB97M-V's value. They share the structures and the model of the water, whose errors aren't in that spread."}, {"model": "with no outer waters", "equation": "[Hf(OH)₄(H₂O)₂] + C₇H₆O₂ ⇌ [Hf(C₇H₅O₂)(OH)₃(H₂O)₂] + H₂O", "known_error": "We found too few measured constants of this sort to check it. As a rough guide, this is the check of our binding constants. Against 553 binding constants that were measured, or follow from measured constants, ωB97M-V's values with no outer waters were 9.3 powers of ten off on average (185% of their mean size), with a mean error of +9.3.", "log₁₀ K of exchange": {"ωB97M-V": 4.5, "PBE0-D3(BJ)": 3.5, "r²SCAN-D4": 4.4, "LC-ωPBE-D3(BJ)": 4.1}, "agreement": "The 4 methods agree in sign, and span 1.0, or 22% of ωB97M-V's value. They share the structures and the model of the water, whose errors aren't in that spread.", "in_another_continuum": {"ωB97M-V in C-PCM": 4.6}}], "free_energy's_parts_kJ_per_mol": {"ωB97M-V energy in a vacuum": -98.0, "ωB97M-V SMD solvation": 47.0, "B3LYP-D4 nuclear motion, with spin and symmetry": 25.1, "total with no outer waters": -25.9, "ωB97M-V change to the model with outer waters": -14.4, "total with 12 outer waters": -40.4}, "species": [{"species": "[Hf(OH)₄(H₂O)₂]", "spin": "singlet", "coordination_number": 6, "shape": "distorted octahedral", "opposite_each_other": ["H₂O and OH", "H₂O and OH", "OH and OH"], "bonds_to_the_centre": [{"donor": "OH", "B3LYP-D4_lengths_Å": [2.021, 2.024, 2.038, 2.04], "ωB97M-V_bond_orders": [0.82, 0.81, 0.76, 0.76]}, {"donor": "H₂O", "B3LYP-D4_lengths_Å": [2.356, 2.368], "ωB97M-V_bond_orders": [0.29, 0.28]}], "ωB97M-V_charges_e": {"Hf": 1.69, "H₂O, on average": 0.17, "OH, on average": -0.51}, "most_positive_proton": {"on": "O", "ωB97M-V_charge_e": 0.435, "B3LYP-D4_bond_length_Å": 0.971}, "ωB97M-V_levels_eV": {"highest filled": -10.552, "lowest empty": 0.599}, "ωB97M-V_dipole_D": 15.72, "ωB97M-V_SMD_solvation_energy_kJ_per_mol": -217.2, "B3LYP-D4_zero_point_energy_kJ_per_mol": 253.5, "symmetry_number": 2, "searched": {"relaxations by the learned potential": 264, "constitutions ranked by DFT": 9, "forms that DFT began to relax": 6}, "other_forms": [{"form": "[Hf(OH)₄(H₂O)]", "spin": "singlet", "shape": "trigonal bipyramidal", "donors": {"OH": 4, "H₂O": 1}, "free_energy_above_it_with_no_outer_waters_kJ_per_mol": {"ωB97M-V": 10.7, "PBE0-D3(BJ)": 4.7, "r²SCAN-D4": 11.2, "LC-ωPBE-D3(BJ)": 7.1}}], "its_clusters_with_outer_waters": [{"hydrogen_bonds_given_to_the_outer_waters": 7, "hydrogen_bonds_taken_from_them": 5, "ωB97M-V_charge_on_them_e": 0.03, "B3LYP-D4_bonds_to_the_centre_Å": {"OH": [1.998, 2.036, 2.067, 2.097], "H₂O": [2.283, 2.369]}, "ωB97M-V_chemical_potential_less_that_with_no_outer_waters_kJ_per_mol": -18.2}, {"hydrogen_bonds_given_to_the_outer_waters": 8, "hydrogen_bonds_taken_from_them": 5, "ωB97M-V_charge_on_them_e": 0.0, "B3LYP-D4_bonds_to_the_centre_Å": {"OH": [2.013, 2.021, 2.071, 2.114], "H₂O": [2.293, 2.334]}, "ωB97M-V_chemical_potential_less_that_with_no_outer_waters_kJ_per_mol": -17.4}, {"hydrogen_bonds_given_to_the_outer_waters": 6, "hydrogen_bonds_taken_from_them": 4, "ωB97M-V_charge_on_them_e": 0.13, "B3LYP-D4_bonds_to_the_centre_Å": {"OH": [2.0, 2.057, 2.061, 2.087], "H₂O": [2.28, 2.326]}, "ωB97M-V_chemical_potential_less_that_with_no_outer_waters_kJ_per_mol": -18.5}]}, {"species": "C₇H₆O₂", "spin": "singlet", "the_ligands'_movable_protons_are_on": {"carboxyl O": 1}, "most_positive_proton": {"on": "O", "ωB97M-V_charge_e": 0.432, "B3LYP-D4_bond_length_Å": 0.976}, "ωB97M-V_most_negative_donor's_charge_e": -0.6, "ωB97M-V_levels_eV": {"highest filled": -9.615, "lowest empty": 0.412}, "ωB97M-V_dipole_D": 3.24, "ωB97M-V_SMD_solvation_energy_kJ_per_mol": -26.5, "B3LYP-D4_zero_point_energy_kJ_per_mol": 302.0, "symmetry_number": 1, "searched": {"relaxations by the learned potential": 132, "constitutions ranked by DFT": 1, "forms that DFT began to relax": 2}, "its_clusters_with_outer_waters": [{"hydrogen_bonds_given_to_the_outer_waters": 1, "hydrogen_bonds_taken_from_them": 3, "ωB97M-V_charge_on_them_e": 0.01, "ωB97M-V_chemical_potential_less_that_with_no_outer_waters_kJ_per_mol": 5.7}, {"hydrogen_bonds_given_to_the_outer_waters": 1, "hydrogen_bonds_taken_from_them": 1, "ωB97M-V_charge_on_them_e": 0.06, "ωB97M-V_chemical_potential_less_that_with_no_outer_waters_kJ_per_mol": 15.4}, {"hydrogen_bonds_given_to_the_outer_waters": 1, "hydrogen_bonds_taken_from_them": 1, "ωB97M-V_charge_on_them_e": 0.07, "ωB97M-V_chemical_potential_less_that_with_no_outer_waters_kJ_per_mol": 18.0}]}, {"species": "[Hf(C₇H₅O₂)(OH)₃(H₂O)₂]", "spin": "singlet", "coordination_number": 7, "shape": "distorted pentagonal bipyramidal", "opposite_each_other": ["H₂O and OH", "H₂O and OH", "OH and carboxyl O of C₇H₅O₂"], "bonds_to_the_centre": [{"donor": "carboxyl O of C₇H₅O₂", "B3LYP-D4_lengths_Å": [2.325, 2.326], "ωB97M-V_bond_orders": [0.32, 0.31]}, {"donor": "OH", "B3LYP-D4_lengths_Å": [2.012, 2.034, 2.05], "ωB97M-V_bond_orders": [0.83, 0.8, 0.76]}, {"donor": "H₂O", "B3LYP-D4_lengths_Å": [2.312, 2.355], "ωB97M-V_bond_orders": [0.31, 0.29]}], "ωB97M-V_charges_e": {"Hf": 1.71, "C₇H₅O₂": -0.57, "H₂O, on average": 0.18, "OH, on average": -0.5}, "most_positive_proton": {"on": "O", "ωB97M-V_charge_e": 0.443, "B3LYP-D4_bond_length_Å": 0.971}, "ωB97M-V_levels_eV": {"highest filled": -9.601, "lowest empty": 0.411}, "ωB97M-V_dipole_D": 13.26, "ωB97M-V_SMD_solvation_energy_kJ_per_mol": -165.9, "B3LYP-D4_zero_point_energy_kJ_per_mol": 499.5, "symmetry_number": 0.5, "searched": {"relaxations by the learned potential": 176, "constitutions ranked by DFT": 17, "forms that DFT began to relax": 9}, "other_forms": [{"form": "[Hf(C₇H₅O₂)(OH)₃(H₂O)]", "spin": "singlet", "shape": "octahedral", "donors": {"carboxyl O of C₇H₅O₂": 2, "OH": 3, "H₂O": 1}, "free_energy_above_it_with_no_outer_waters_kJ_per_mol": {"ωB97M-V": -5.6, "PBE0-D3(BJ)": -12.4, "r²SCAN-D4": -4.5, "LC-ωPBE-D3(BJ)": -11.1}}, {"form": "[Hf(C₇H₅O₂)(OH)₃(H₂O)₃]", "spin": "singlet", "shape": "capped octahedral", "donors": {"carboxyl O of C₇H₅O₂": 1, "OH": 3, "H₂O": 3}, "free_energy_above_it_with_no_outer_waters_kJ_per_mol": {"ωB97M-V": 18.2, "PBE0-D3(BJ)": 16.6, "r²SCAN-D4": 14.5, "LC-ωPBE-D3(BJ)": 21.1}}], "B3LYP-D4_harmonic_wavenumbers_cm⁻¹": "32 44 61 76 94 105 121 130 148 157 159 166 177 182 186 194 220 221 272 278 293 296 302 312 353 406 443 449 453 478 522 530 543 557 577 589 597 627 702 705 732 843 868 889 979 1013 1016 1041 1043 1091 1157 1161 1185 1316 1372 1461 1466 1528 1529 1547 1579 1639 1654 3184 3194 3201 3212 3214 3746 3752 3820 3822 3828 3832 3834", "B3LYP-D4_atoms_Å": "Hf 0.000 0.000 0.000; O 1.877 -0.807 -1.110; C 2.404 -1.271 -0.047; C 3.753 -1.883 -0.056; C 4.299 -2.396 1.133; C 5.570 -2.971 1.124; C 6.301 -3.034 -0.069; C 5.760 -2.523 -1.255; C 4.489 -1.949 -1.251; O 1.722 -1.180 1.025; H 3.723 -2.343 2.058; H 5.994 -3.370 2.048; H 7.298 -3.484 -0.074; H 6.333 -2.573 -2.184; H 4.061 -1.548 -2.171; O -0.679 -2.160 -0.464; O -0.212 0.327 -2.323; O -1.956 0.484 -0.379; O -0.586 0.020 1.947; O 0.928 1.785 0.067; H -1.535 -2.257 -0.912; H -0.075 -2.792 -0.889; H 0.336 -0.213 -2.915; H -1.116 0.301 -2.676; H -2.538 0.540 0.391; H 0.070 -0.255 2.603; H 1.392 2.158 -0.695", "forms_compared_with_outer_waters": {"about": "Each is from its own search, and as DFT left it. Their free energies are by ωB97M-V and the learned potential's vibrations, and are unsure by about 10 kJ/mol. ", "forms": [{"form": "[Hf(C₇H₅O₂)(OH)₃(H₂O)₂]", "spin": "singlet", "shape": "pentagonal bipyramidal", "donors": {"carboxyl O of C₇H₅O₂": 2, "H₂O": 2, "OH": 3}, "free_energy_kJ_per_mol": 0}, {"form": "[Hf(C₇H₅O₂)(OH)₃(H₂O)₃]", "spin": "singlet", "shape": "capped octahedral", "donors": {"carboxyl O of C₇H₅O₂": 1, "OH": 3, "H₂O": 3}, "free_energy_kJ_per_mol": 13}, {"form": "[Hf(C₇H₅O₂)(OH)₃(H₂O)]", "spin": "singlet", "shape": "octahedral", "donors": {"carboxyl O of C₇H₅O₂": 2, "OH": 3, "H₂O": 1}, "free_energy_kJ_per_mol": 26}]}, "its_clusters_with_outer_waters": [{"hydrogen_bonds_given_to_the_outer_waters": 6, "hydrogen_bonds_taken_from_them": 8, "ωB97M-V_charge_on_them_e": -0.12, "B3LYP-D4_bonds_to_the_centre_Å": {"carboxyl O of C₇H₅O₂": [2.301, 2.335], "OH": [2.019, 2.07, 2.087], "H₂O": [2.246, 2.322]}, "ωB97M-V_chemical_potential_less_that_with_no_outer_waters_kJ_per_mol": -28.5}], "the_first_cluster's_B3LYP-D4_atoms_Å": "Hf 0.000 0.000 0.000; O 1.702 -1.116 -1.145; C 2.343 -1.382 -0.078; C 3.631 -2.104 -0.099; C 4.298 -2.380 1.106; C 5.514 -3.062 1.086; C 6.068 -3.470 -0.135; C 5.405 -3.195 -1.337; C 4.188 -2.513 -1.322; O 1.811 -0.992 1.014; H 3.860 -2.060 2.052; H 6.034 -3.278 2.022; H 7.021 -4.004 -0.149; H 5.839 -3.513 -2.288; H 3.666 -2.295 -2.255; O -0.806 -2.095 -0.094; O -0.469 0.129 -2.271; O -1.982 0.642 -0.120; O -0.365 0.322 2.011; O 1.006 1.729 -0.279; H -1.588 -2.273 0.508; H -1.088 -2.424 -0.995; H 0.013 -0.505 -2.854; H -1.430 -0.018 -2.469; H -2.470 0.644 0.716; H 0.396 0.246 2.609; H 0.835 2.286 -1.063; O -1.330 2.865 2.288; H -0.951 1.953 2.182; H -1.222 3.274 1.416; O 2.576 0.596 3.219; H 2.361 1.466 2.811; H 2.521 -0.033 2.475; O 0.793 -1.930 -3.569; H 1.312 -1.871 -4.385; H 1.431 -1.881 -2.827; O -4.045 2.055 -3.283; H -3.571 2.511 -2.546; H -4.984 2.248 -3.139; O -2.703 -0.451 3.143; H -1.812 -0.183 2.797; H -3.270 0.323 2.929; O -1.681 -2.846 -2.526; H -2.276 -2.077 -2.640; H -0.887 -2.628 -3.056; O -2.467 3.022 -1.244; H -2.284 2.167 -0.760; H -2.751 3.658 -0.572; O -0.070 2.938 -2.688; H -0.149 1.970 -2.801; H -0.895 3.157 -2.202; O 1.836 2.999 1.955; H 1.000 3.240 2.386; H 1.546 2.574 1.104; O -2.905 -2.556 1.475; H -2.932 -1.777 2.096; H -3.712 -2.486 0.943; O -3.136 -0.392 -2.327; H -2.927 -0.074 -1.411; H -3.562 0.384 -2.761; O -3.948 1.978 2.438; H -3.052 2.385 2.344; H -4.316 1.974 1.541"}], "run_times": ["a search by a learned potential (OrbMol-v2, with a cheap continuum), with single points by B3LYP-D4 in C-PCM water in PySCF, 3 runs (3 to 18 atoms): 18 to 164 s each on 8 vCPUs (AMD EPYC, Intel Xeon).", "relaxation of the likeliest forms by B3LYP-D4 in C-PCM water, in PySCF (18 atoms): 314 s on 8 vCPUs (AMD EPYC).", "a search by a learned potential (OrbMol-v2, with a cheap continuum), with single points and forces by B3LYP-D4 in C-PCM water in PySCF, 2 runs (21 to 33 atoms): 214 to 1,390 s each on 8 vCPUs (AMD EPYC).", "relaxation of the likeliest forms by B3LYP-D4 in C-PCM water, in PySCF, 2 runs (3 to 15 atoms): 17 to 118 s each on 4 vCPUs (AMD EPYC).", "vibrations by B3LYP-D4 in C-PCM water, in PySCF, 3 runs (3 to 15 atoms): 5 to 464 s each on 4 vCPUs (AMD EPYC).", "def2-TZVPD single points in PySCF, in four functionals in SMD water, and in ωB97M-V also in C-PCM and a vacuum, 6 runs (3 to 15 atoms): 11 to 368 s each on 4 vCPUs (AMD EPYC, Intel Xeon).", "vibrations by B3LYP-D4 in C-PCM water, in PySCF, 4 runs (15 to 30 atoms): 211 to 1,898 s each on 16 vCPUs (AMD EPYC, Intel Xeon).", "a search for forms with more bound waters by a learned potential (OrbMol-v2, with a cheap continuum), with single points by B3LYP-D4 in C-PCM water in PySCF, 2 runs (21 to 30 atoms): 96 to 165 s each on 8 vCPUs (AMD EPYC).", "a search of outer waters by a learned potential (OrbMol-v2, with a cheap continuum), 9 runs (51 to 66 atoms): 575 to 2,150 s each on 32 vCPUs (AMD EPYC, Intel Xeon).", "relaxation with outer waters by B3LYP-D4 in C-PCM water, in PySCF, 11 runs (51 to 60 atoms): 466 to 1,516 s each on 16 vCPUs (AMD EPYC, Intel Xeon).", "a search of outer waters by a learned potential (OrbMol-v2, with a cheap continuum), with a closed-shell stand-in for the centre, 6 runs (51 to 66 atoms): 645 to 2,350 s each on 32 vCPUs (AMD EPYC, Intel Xeon).", "vibrations with outer waters by B3LYP-D4 in C-PCM water, in PySCF, 16 runs (51 to 63 atoms): 1,121 to 3,476 s each on 32 vCPUs (AMD EPYC, Intel Xeon).", "def2-TZVPD single points in PySCF, in three functionals in SMD water, 6 runs (51 atoms): 796 to 1,424 s each on 16 vCPUs (AMD EPYC, Intel Xeon).", "relaxation of the likeliest forms by B3LYP-D4 in C-PCM water, in PySCF (30 atoms): 831 s on 16 vCPUs (Intel Xeon).", "def2-TZVPD single points in PySCF, in four functionals in SMD water, and in ωB97M-V also in C-PCM and a vacuum, 4 runs (24 to 30 atoms): 797 to 1,018 s each on 8 vCPUs (AMD EPYC, Intel Xeon).", "relaxation with outer waters by B3LYP-D4 in C-PCM water, in PySCF, 4 runs (63 to 66 atoms): 761 to 2,025 s each on 32 vCPUs (AMD EPYC, Intel Xeon).", "def2-TZVPD single points in PySCF, in three functionals in SMD water, 3 runs (60 to 66 atoms): 1,067 to 1,519 s each on 32 vCPUs (AMD EPYC, Intel Xeon)."]}